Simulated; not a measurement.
{"formula": "La2Cu3AgGa4", "space_group": "P-4m2", "property": "orbital make-up of the electronic states", "method": {"name": "r²SCAN, with Löwdin's projections of the states", "program": "our DFT code", "known_error": "In our tests on 61 crystals, our DFT code and VASP agreed within 0.05 eV on a centre and 1 point on a share nine times in ten, but another choice of orbitals often changes a share by 10 to 60% of itself, and typically moves a centre by 0.1 eV, or by 0.3 for an early metal's d and 0.7 for a metal's p."}, "notes": ["Our DFT code projects the states on free atoms' orbitals, made orthogonal by Löwdin's method, and our own script averages over energy, so counts and shares are approximate.", "A shell's centre is the mean energy of the middle 80% of its filled states, over all its element's atoms, and its marks are the means around their 10% and 90% points. Its count includes its share of the bonds, so a formally empty shell has one too.", "Energies are from the Fermi level, and states are counted down to −12 eV, or −17 for La 5d, Ga 4s and Ga 4p. A shell may have gaps between its marks, so its centre is a mean and needn't be a level. Weight in a distant band can pull a mark far out, and the centre too.", "Densities of states are of both spins, and are converged to about 5%, except beside narrow peaks and in dips. Those at the Fermi level are averaged over about 0.1 eV, so beside a steep edge they take in its tail.", "The rest of the states lies in shells that aren't named, such as most elements' outer s, or in no orbital, as between the atoms. Most metals' empty p shells aren't projected on, so their neighbours' counts and shares take in part of that weight.", "The d shell of La is wide enough to take in part of the neighbours' states, so its weight in the filled states and at the Fermi level can be too high.", "The f shell of La is empty in the free atom, so its count is mixed in from other states, and its weight in the filled states and at the Fermi level depends much on the projection."], "structure": {"cell": {"a": 4.311, "c": 10.216}, "sites": [["La", "2g", 0, 0.5, 0.2548], ["Cu", "1a", 0, 0, 0], ["Cu", "2g", 0, 0.5, 0.6238], ["Ag", "1b", 0.5, 0.5, 0], ["Ga", "1c", 0.5, 0.5, 0.5], ["Ga", "1d", 0, 0, 0.5], ["Ga", "2g", 0, 0.5, 0.8623]], "relaxed_in": "r²SCAN", "starting_structure": "a calculated one from the Alexandria database"}, "values": {"filled_shells": {"La 5d": {"electrons_per_atom": 2.2, "centre_eV": -2.23, "lower_mark_eV": -6.7, "upper_mark_eV": -0.2}, "La 4f": {"electrons_per_atom": 0.1, "centre_eV": -1.65, "lower_mark_eV": -4.8, "upper_mark_eV": -0.2}, "Cu 3d": {"electrons_per_atom": 9.7, "centre_eV": -3.18, "lower_mark_eV": -3.9, "upper_mark_eV": -2.4}, "Ag 4d": {"electrons_per_atom": 9.7, "centre_eV": -5.27, "lower_mark_eV": -6.1, "upper_mark_eV": -4.2}, "Ga 4s": {"electrons_per_atom": 1.2, "centre_eV": -6.26, "lower_mark_eV": -8.4, "upper_mark_eV": -1.9}, "Ga 4p": {"electrons_per_atom": 2.4, "centre_eV": -2.37, "lower_mark_eV": -6.3, "upper_mark_eV": -0.3}}, "states_at_the_fermi_level_per_eV_per_atom": 0.6, "mean_states_per_eV_per_atom_in_ranges_from_the_fermi_level": {"−1.5 to 0 eV": 0.57, "−0.3 to 0 eV": 0.62, "0 to 0.3 eV": 0.49, "0 to 1.5 eV": 0.37}, "shares_at_the_fermi_level_percent": {"Ga 4p": 42, "La 5d": 36, "Cu 3d": 8, "La 4f": 3, "Ga 4s": 3, "Ag 4d": 2, "the rest": 7}, "states_at_the_fermi_level_per_eV_per_atom_of_its_element": {"La 5d": 1.08, "La 4f": 0.094, "Cu 3d": 0.16, "Ag 4d": 0.1, "Ga 4s": 0.043, "Ga 4p": 0.63}}, "ground_state": {"method": "r²SCAN", "program": "our DFT code", "energy_above_hull_meV_per_atom": 32, "magnetic_order": "none"}, "notes_on_the_results": {"notes": ["Within 1.5 eV of the Fermi level the density of states, per eV and atom and averaged over about 0.1 eV, is highest (0.73) at −0.40 eV. It stays above half of that from −2.03 to +0.53 eV, which reaches beyond those 1.5 eV. Within 1.5 eV of the Fermi level it is lowest (0.24) at the upper end of that range."]}, "run_times": {"this_property": ["Our DFT code, r²SCAN single point with density of states (10 atoms, 256 k-points, 1,575-point k-mesh for the density of states): 26 s on 16 vCPUs (AMD EPYC)."]}}